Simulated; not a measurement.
{"fragment": "SiClF3", "formula": "SiClF3", "face": "Mo₃Si(110)", "about": "Part of a network of reactions for the thermal atomic layer deposition of Mo3Si on itself. The slab was cut from the crystal at rev-vdW-DF2's lattice (a = 4.891 Å), and is 6.7 Å thick, with its lowest 44% of atoms held and Si outermost. In rev-vdW-DF2 it had the lowest surface energy of 15 endings of 5 low-index faces that aren't polar, each in its smallest cell, at chemical potentials midway between those of the film's equilibria with its two neighbouring solids. In rev-vdW-DF2's tests of this slab with Cl, CO and an adatom, a finer k-mesh than the energies' moved an energy of adsorption by up to 0.008 eV (0.5%), a wider cell (where the site was the same) by 0.005 eV (0.3%), and more held layers by 0.05 eV (3.1%), where the percentages are of those energies' mean size.", "method": "Plane-wave PAW DFT. rev-vdW-DF2 made the structures and vibrations, from starts that learned potentials proposed, and r²SCAN+rVV10, optB88-vdW and RPBE are single points on those structures. optB88-vdW is close kin to rev-vdW-DF2, so their agreement shows little, and RPBE has no dispersion, so it binds large fragments too weakly. A star marks what is adsorbed. Each fragment is alone in its cell on a clean face, where a film that grows is crowded and rough. Energies are electronic, with no zero-point energy unless they say so. The slab is Mo48Si24, with its lowest 32 atoms held, in a cell of 1.35 nm² by 25 Å, with a dipole correction. Its k-mesh is 2×2 shifted for structures and 3×3 shifted for energies, which are extrapolated from a Gaussian smearing of 0.2 eV. Each energy had a search for lower electronic states. rev-vdW-DF2's also tested for a magnet, and the other methods have spin only where it found one. Free molecules and solids were relaxed in rev-vdW-DF2 too, in cells and meshes of their own, and each method has one cutoff for them and the slab. Atoms count as bonded within 1.22 times the sum of their covalent radii plus 0.1 Å, and hollows of different stacking aren't told apart. Wavenumbers are with the slab held still, so by the reduced mass the stretch of a bond to one of its atoms is too low, by up to about half where that atom is much the lighter.", "search": "The learned potential PET-MAD relaxed 112 starts, which were made by bringing the free molecule down onto the face, so a form that lies behind a barrier isn't among them. It then tried 96 changes to the lowest. Another learned potential relaxed 144 more starts. DFT relaxed 5 of the proposed structures.", "known_errors": ["Against 9 binding energies of H, O and small molecules on Ru, Rh and Ir, derived from measurements, the mean absolute error was 0.33 eV (29% of the mean size) in rev-vdW-DF2, 0.49 (43%) in r²SCAN+rVV10, 0.33 (29%) in optB88-vdW and 0.29 (25%) in RPBE. In rev-vdW-DF2, all of them were too strong. RPBE's error is mostly that of NH₃ and two alkanes, which it binds too weakly or not at all. In rev-vdW-DF2, 7 differences between them of over 0.2 eV (0.61 on average) were 25% off, and 100% had the right sign. So rev-vdW-DF2 missed our pass mark (0.2 eV and 25%, with differences under 50% off and 85% right in sign). Trends between faces are barely tested. No measured case had a halogen, a precursor or a large ligand, or was on Mo or a compound.", "A random 75 early fragments were searched again, about three times as hard and from another seed. In rev-vdW-DF2 that found a state over 0.1 eV lower (3% of a mean formation energy) in 6 of them, by at most 0.8 eV. The larger ones among them had had about 50 to 65 starts on PET-MAD, where later ones have 112."], "adsorption_energy_eV": {"reaction": "SiClF3(g) → SiClF3*", "rev-vdW-DF2": -0.28, "r²SCAN+rVV10": -0.33, "optB88-vdW": -0.37, "RPBE": 0.14, "range": "0.51 eV, 182% of their mean size (0.09 eV without RPBE)", "signs": "differ, but only by RPBE's"}, "formation_energy_eV": {"reaction": "3 HF(g) + SiH4(g) + HCl(g) → SiClF3* + 4 H2(g)", "rev-vdW-DF2": -4.91, "r²SCAN+rVV10": -5.31, "optB88-vdW": -5.19, "RPBE": -4.02, "range": "1.29 eV, 27% of their mean size (0.40 eV without RPBE)", "signs": "agree"}, "desorption": {"about": "Whole, by detailed balance with an ideal gas, assuming that every collision sticks with no barrier, on 15 sites a nm². It may react sooner. The adsorbate's atoms vibrate harmonically on a rigid slab, with imaginary modes and those under 50 cm⁻¹ raised to that, which understates the entropy of what is loosely bound.", "°C": [200, 300, 400], "rev-vdW-DF2_zero_point_change_on_adsorbing_eV": 0.02, "free_energy_of_adsorption_at_10_Pa_eV": {"rev-vdW-DF2": [0.88, 1.11, 1.33], "r²SCAN+rVV10": [0.83, 1.05, 1.28], "optB88-vdW": [0.79, 1.02, 1.24]}, "log10_rate_constant_per_s": {"rev-vdW-DF2": [13.3, 13.6, 13.8], "r²SCAN+rVV10": [12.7, 13.1, 13.4], "optB88-vdW": [12.3, 12.8, 13.1], "range": [1.0, 0.8, 0.7]}, "unbound_at_this_structure_or_too_weakly_bound_for_a_rate_in": ["RPBE"]}, "in_rev-vdW-DF2": {"bonded": "no bond to the slab", "bonds_to_the_slab_Å": "none, and the nearest contact is 3.35 Å", "own_bonds_Å": {"F1–Si2": 1.58, "Si2–F3": 1.58, "Si2–F4": 1.58, "Si2–Cl5": 2.01}, "bader_charge_e": -0.06, "bader_charges_e": {"F1": -0.86, "Si2": 3.22, "F3": -0.83, "F4": -0.85, "Cl5": -0.74}, "work_function_eV": {"clean": 4.7, "with_it": 4.67}, "largest_move_of_a_slab_atom_Å": 0.01, "wavenumbers_cm-1": "6 16 26 33 34 39 208 208 320 326 328 559 830 948 963", "poses_and_their_eV_above_it_on_the_structures_mesh": [["no bond to the slab", 0.0], ["no bond to the slab", 0.05]], "structure_Å": "F1 0.00 0.00 2.73; Si2 0.71 1.18 3.50; F3 0.70 0.83 5.04; F4 2.21 1.27 3.02; Cl5 -0.25 2.92 3.18"}, "run_times": ["a search for a fragment's poses with the learned potential PET-MAD (77 atoms): 643 s on 16 vCPUs (AMD EPYC).", "relaxations with a learned potential, and not DFT (77 atoms): 18 s on one shared H100.", "rev-vdW-DF2 relaxation of a slab, 6 runs (72 to 77 atoms): 31 to 336 s each on 16 vCPUs (AMD EPYC).", "rev-vdW-DF2 single point on a slab, with a search for lower electronic states, 3 runs (72 to 77 atoms): 15 to 372 s each on 16 vCPUs (AMD EPYC).", "r²SCAN+rVV10 single point on a slab, with a search for lower electronic states, 2 runs (72 to 77 atoms): 108 to 239 s each on 16 vCPUs (AMD EPYC).", "optB88-vdW single point on a slab, with a search for lower electronic states, 2 runs (72 to 77 atoms): 43 to 77 s each on 16 vCPUs (AMD EPYC).", "RPBE single point on a slab, with a search for lower electronic states, 2 runs (72 to 77 atoms): 35 to 58 s each on 16 vCPUs (AMD EPYC).", "rev-vdW-DF2 force constants of an adsorbate by finite differences in the DFT code (77 atoms): 533 s on 16 vCPUs (AMD EPYC)."]}